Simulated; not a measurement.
{"fragment": "AlBrCl3", "formula": "AlBrCl3", "face": "D0₂₃-ZrAl₃(110)", "about": "Part of a network of reactions for the thermal atomic layer deposition of ZrAl3 on itself. The slab was cut from the crystal at rev-vdW-DF2's lattice (a = 4.007, c = 17.296 Å), and is 8.6 Å thick, with its lowest 57% of atoms held and Al outermost. In rev-vdW-DF2 it had the lowest surface energy of 26 endings of 5 low-index faces that aren't polar, each in its smallest cell, at chemical potentials midway between those of the film's equilibria with its two neighbouring solids. In rev-vdW-DF2's tests of this slab with Cl, CO and an adatom, a finer k-mesh than the energies' moved an energy of adsorption by up to 0.03 eV (1.9%), a wider cell (where the site was the same) by 0.01 eV (0.7%), and more held layers by 0.05 eV (3.6%), where the percentages are of those energies' mean size. The film is taken to be this form of the crystal, though it may grow in another, or be amorphous.", "method": "Plane-wave PAW DFT. rev-vdW-DF2 made the structures and vibrations, from starts that learned potentials proposed, and r²SCAN+rVV10, optB88-vdW and RPBE are single points on those structures. optB88-vdW is close kin to rev-vdW-DF2, so their agreement shows little, and RPBE has no dispersion, so it binds large fragments too weakly. A star marks what is adsorbed. Each fragment is alone in its cell on a clean face, where a film that grows is crowded and rough. Energies are electronic, with no zero-point energy unless they say so. The slab is Al66Zr18, with its lowest 48 atoms held, in a cell of 1.47 nm² by 25 Å, with a dipole correction. Its k-mesh is 2×2 shifted for structures and 3×3 shifted for energies, which are extrapolated from a Gaussian smearing of 0.2 eV. Each energy had a search for lower electronic states. rev-vdW-DF2's also tested for a magnet, and the other methods have spin only where it found one. Free molecules and solids were relaxed in rev-vdW-DF2 too, in cells and meshes of their own, and each method has one cutoff for them and the slab. Atoms count as bonded within 1.22 times the sum of their covalent radii plus 0.1 Å, and hollows of different stacking aren't told apart. Wavenumbers are with the slab held still, so by the reduced mass the stretch of a bond to one of its atoms is too low, by up to about half where that atom is much the lighter.", "search": "The learned potential PET-MAD relaxed 112 starts, which were made by docking it at random sites. It then tried 96 changes to the lowest. Another learned potential relaxed 144 more starts. DFT relaxed 2 of the proposed structures.", "known_errors": ["Against 9 binding energies of H, O and small molecules on Ru, Rh and Ir, derived from measurements, the mean absolute error was 0.33 eV (29% of the mean size) in rev-vdW-DF2, 0.49 (43%) in r²SCAN+rVV10, 0.33 (29%) in optB88-vdW and 0.29 (25%) in RPBE. In rev-vdW-DF2, all of them were too strong. RPBE's error is mostly that of NH₃ and two alkanes, which it binds too weakly or not at all. In rev-vdW-DF2, 7 differences between them of over 0.2 eV (0.61 on average) were 25% off, and 100% had the right sign. So rev-vdW-DF2 missed our pass mark (0.2 eV and 25%, with differences under 50% off and 85% right in sign). Trends between faces are barely tested. No measured case had a halogen, a precursor or a large ligand, or was on Mo or a compound.", "In all 26 whole reactions that were checked against tabulated enthalpies (of metal halides, carbonyls and RuO₄), all four methods put the way from the gaseous precursor to the film too far uphill, by a mean 1.6 to 1.9 eV a molecule (47% to 57% of the mean size). Their spread doesn't show this error, and how it's shared among the steps is unknown.", "A random 75 early fragments were searched again, about three times as hard and from another seed. In rev-vdW-DF2 that found a state over 0.1 eV lower (3% of a mean formation energy) in 6 of them, by at most 0.8 eV. The larger ones among them had had about 50 to 65 starts on PET-MAD, where later ones have 112."], "first_starts_that_became_something_else_on_PET-MAD": {"AlBrCl2* + Cl*": 37, "AlCl3* + Br*": 23, "AlCl2* + Br* + Cl*": 1}, "run_times": ["a search for a fragment's poses with the learned potential PET-MAD (89 atoms): 708 s on 16 vCPUs (AMD EPYC).", "relaxations with a learned potential, and not DFT (89 atoms): 13 s on one shared H100.", "rev-vdW-DF2 relaxation of a slab, 3 runs (84 to 89 atoms): 34 to 319 s each on 16 vCPUs (Intel Xeon).", "rev-vdW-DF2 single point on a slab, with a search for lower electronic states, 2 runs (84 atoms): 63 to 272 s each on 16 vCPUs (AMD EPYC, Intel Xeon).", "r²SCAN+rVV10 single point on a slab, with a search for lower electronic states (84 atoms): 99 s on 16 vCPUs (AMD EPYC).", "optB88-vdW single point on a slab, with a search for lower electronic states (84 atoms): 56 s on 16 vCPUs (AMD EPYC).", "RPBE single point on a slab, with a search for lower electronic states (84 atoms): 31 s on 16 vCPUs (AMD EPYC)."]}